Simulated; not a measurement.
{"formula": "Ni2Pd13", "space_group": "P-1", "property": "plasma frequency and Fermi velocity", "method": {"name": "r²SCAN", "program": "The DFT code and BoltzTraP2 26.3.1", "known_error": "In our tests on 28 metals, its plasma frequencies missed the measured ones by 13% in the median and were mostly too high, most of all in the magnets Fe and FeSn, at 1.7 and 2.6 times the measured."}, "notes": ["The sums over the Fermi surface are at 300 K, without spin–orbit coupling. The plasma frequency is Drude's, unscreened. All electrons are taken to have one mean free path λ, which isn't calculated. Correlations that make electrons heavier are left out.", "These are the figures of the magnetic order that is given, and can change much with that order.", "The remaining notes are on the crystal's structure and ground state.", "r²SCAN can give a metal moments that are too large, or that the real one lacks, and can choose the wrong order."], "caution": "Some of these results are doubtful; see the notes after them.", "structure": {"cell": {"a": 4.743, "b": 6.704, "c": 7.263, "alpha": 71.64, "beta": 84.21, "gamma": 89.49}, "sites": [["Ni", "2i", 0.0674, 0.1341, 0.6001], ["Pd", "1a", 0, 0, 0], ["Pd", "2i", 0.1373, 0.2579, 0.2095], ["Pd", "2i", 0.1977, 0.4002, 0.7994], ["Pd", "2i", 0.2632, 0.533, 0.4018], ["Pd", "2i", 0.3337, 0.6673, 0.999], ["Pd", "2i", 0.3828, 0.8089, 0.5944], ["Pd", "2i", 0.473, 0.9304, 0.2042]], "relaxed_in": "r²SCAN", "starting_structure": "a calculated one from the Alexandria database"}, "values": {"plasma_frequency_eV": 4.67, "rms_fermi_velocity_1e5_m_per_s": 3.37, "resistivity_times_mean_free_path_1e-16_ohm_m2": 10.7, "lowest_plasma_frequency_eV": 4.37, "highest_plasma_frequency_eV": 4.93, "resistivity_times_mean_free_path_along_best_axis_1e-16_ohm_m2": 9.83, "resistivity_times_mean_free_path_along_worst_axis_1e-16_ohm_m2": 11.8, "spin_polarisation_of_current_percent": 46}, "ground_state": {"method": "r²SCAN", "program": "dft", "energy_above_hull_meV_per_atom": 12, "magnetic_order": "ferromagnetic"}, "notes_on_the_results": {"notes": ["The plasma frequency is 4.93 eV at 17° from b, 4.70 at 16° from [1−11] and 4.37 at 18° from the normal to the bc plane, with a root mean square of 4.67.", "The resistivity times λ is 9.83 × 10⁻¹⁶ Ω m² at 20° from b, 10.7 at 10° from [1−11] and 11.8 at 25° from the normal to the bc plane, with a harmonic mean of 10.7.", "The mean plasma frequency is 3.99 eV for the majority spin and 2.44 eV for the minority spin, which add in squares. In these sums the two spins have 0.13 and 0.94 states per eV and atom, with root-mean-square velocities of 8.26 and 1.87 × 10⁵ m/s. With one relaxation time, the current's spin polarisation is 46%, in favour of the majority spin.", "These figures aren't quite converged: between the two densest k-meshes that were used, the lowest, the middle and the highest plasma frequency differ by 0.21, 0.19 and 0.16 eV, and their root mean square by 4%.", "A check of the slopes at some points suggests that the interpolation makes the plasma frequency about 5% too low."]}, "run_times": {"this_property": ["r²SCAN single point with band energies, 71 runs (15 atoms, 432 k-points, spin-polarised): from 1.8 min (bands at 256 k-points) to 5.5 min (bands at 252 k-points) on 16 vCPUs (AMD EPYC), summing to 3.1 h.", "BoltzTraP2, band interpolation and Boltzmann transport, 3 runs (15 atoms, 32 bands): from 18 s (176 irreducible k-points) to 38 s (1,332 irreducible k-points) on 4 vCPUs (Intel Xeon), summing to 84 s.", "BoltzTraP2, band interpolation and Boltzmann transport, 2 runs (15 atoms, 33 bands): 63 s (3,592 irreducible k-points) and 4.9 min (10,262 irreducible k-points) on 32 vCPUs.", "Together these used 52 vCPU-hours."]}}